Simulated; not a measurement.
{"formula": "MgIrGe", "space_group": "Pnma", "property": "relaxed structure and formation energy", "method": {"name": "r²SCAN", "program": "our DFT code", "known_error": "On alloys and other crystals with few anions or none in our tests, it missed measured formation enthalpies by 0.05 eV per atom and volumes by 1.5% on average. Its competing phases and elements may have used any of our builds. Put on one zero, their energies agreed within 0.13 meV per atom in nine of ten, but about one magnetic run in fifty ended in another state."}, "notes": ["A learned potential took the relaxation's first steps, and DFT finished it. No distortion of lower symmetry was looked for, except any that an order of spins or orbitals brings, so the crystal may be unstable against one.", "The values with spin–orbit coupling rest on a further run, with no atom moved. All the others leave it out. In our tests on six compounds, our DFT code and VASP differed by 0.01 eV per atom on average in the coupling's effect on the formation energy.", "The hull is built from a list of measured and predicted phases of these elements, in the same method. Most of those were relaxed by a learned potential and then loosely by DFT, which in a few left the potential's cell as it was.", "In our tests the cohesive energies of 22 transition metals missed by 0.4 eV per atom on average, and a compound carries its elements' errors in proportion.", "The states at the Fermi level are averaged over about 0.1 eV.", "The formation energy is relative to hcp Mg, fcc Ir and diamond Ge."], "values": {"formation_energy_eV_per_atom": -0.531, "energy_above_hull_meV_per_atom": 0, "cohesive_energy_eV_per_atom": 4.77, "band_gap_eV": 0.0, "states_at_fermi_level_per_eV_per_atom": 0.36, "unenhanced_sommerfeld_coefficient_mJ_per_K2_per_mol_of_atoms": 0.84, "density_g_per_cm3": 9.8, "volume_Å3_per_atom": 16.33, "magnetic_order": "none", "formation_energy_with_spin_orbit_eV_per_atom": -0.518, "band_gap_with_spin_orbit_eV": 0.0, "states_at_fermi_level_with_spin_orbit_per_eV_per_atom": 0.37, "dimensions_of_bonding": 3, "is_polar": false, "nearest_neighbours_Å": {"Ir–Ge": 2.44, "Mg–Ge": 2.79}, "neighbours": {"Mg": "5 Ge (2 at 2.79, 1 at 2.86 and 2 at 2.91 Å), 6 Ir at 2.80 to 3.15 Å and 2 Mg at 3.18 Å", "Ir": "4 Ge (2 at 2.44, 1 at 2.47 and 1 at 2.53 Å), 6 Mg at 2.80 to 3.15 Å and 2 Ir at 3.01 Å", "Ge": "4 Ir (2 at 2.44, 1 at 2.47 and 1 at 2.53 Å) and 5 Mg (2 at 2.79, 1 at 2.86 and 2 at 2.91 Å)"}, "shortest_distances_of_other_pairs_Å": {"Ge–Ge": 3.69}, "lowest_mixture_of_other_formulas": [{"formula": "Mg2IrGe", "space_group": "P6_3/mmc", "share_of_atoms": 0.444, "formation_energy_eV_per_atom": -0.527, "structure_is_from": "OQMD"}, {"formula": "Mg4Ir7Ge6", "space_group": "Im-3m", "share_of_atoms": 0.42, "formation_energy_eV_per_atom": -0.48, "structure_is_from": "Alexandria"}, {"formula": "MgIr4Ge6", "space_group": "I-42m", "share_of_atoms": 0.136, "formation_energy_eV_per_atom": -0.372, "structure_is_by_analogy": true}], "energy_above_that_mixture_meV_per_atom": -45}, "structure": {"cell": {"a": 6.629, "b": 4.115, "c": 7.181}, "sites": [["Mg", "4c", 0.0156, 0.25, 0.1685], ["Ir", "4c", 0.1594, 0.25, 0.541], ["Ge", "4c", 0.2922, 0.25, 0.8631]], "relaxed_in": "r²SCAN", "before_relaxation": {"source": "a calculated one, made by putting other elements into a structure from the Materials Project or the Crystallography Open Database and relaxing it with the learned potential PET-OMat", "space_group": "Pnma", "cell": {"a": 6.664, "b": 4.161, "c": 7.252}, "sites": [["Mg", "4c", 0.0154, 0.25, 0.1713], ["Ir", "4c", 0.1601, 0.25, 0.5427], ["Ge", "4c", 0.2905, 0.25, 0.8641]]}}, "notes_on_the_results": {"notes": ["Another structure of this formula, one built by analogy with a form of MgCoGe, in space group P4/nmm, lies 60 meV per atom above the crystal.", "The relaxed crystal is itself among the listed phases, one from OQMD.", "No lower state came from starting with parallel spins."]}, "run_times": {"relaxation_and_ground_state": ["The learned potential PET-MAD, first guess at the structure, which DFT may not use (12 atoms): 11 s on 4 vCPUs (Intel Xeon).", "Our DFT code, r²SCAN single point, 5 runs (12 atoms): from 13 s (168 k-points, light settings) to 27 s (450 k-points) on 4 vCPUs (AMD EPYC), summing to 96 s.", "Our DFT code, r²SCAN relaxation, 2 runs (12 atoms): 16 s (192 k-points, 7 steps) and 17 s (450 k-points, 4 steps) on 16 vCPUs (AMD EPYC).", "Our DFT code, r²SCAN single point with band energies (12 atoms, 224 k-points, bands at 219 k-points): 10 s on 16 vCPUs (AMD EPYC).", "Our DFT code, r²SCAN single point with density of states (12 atoms, 108 k-points, 864-point k-mesh for the density of states): 15 s on 16 vCPUs (AMD EPYC).", "Our DFT code, r²SCAN+SOC single point with density of states (12 atoms, 108 k-points, 864-point k-mesh for the density of states): 37 s on 16 vCPUs (AMD EPYC).", "Together these used 32 vCPU-minutes."]}}